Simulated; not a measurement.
{"material": "amorphous Hf₈₄Al₁₆ oxynitride with 42% N", "family": "amorphous high-κ oxides", "design": {"base": "Hf", "second": "Al", "second_percent": 16, "third": null, "third_percent": 0, "fourth": null, "fourth_percent": 0, "nitrogen": 42}, "nominal_atomic_percent": {"Al": 6.19, "Hf": 32.47, "N": 25.76, "O": 35.58}, "method": "One cell of this glass, which learned potentials quenched from the melt and DFT then relaxed. One cell's values scatter about the glass's. Springs kept the hot anions from pairing. So fast a quench leaves more disorder than a real glass has, and the composition may really crystallise or unmix. VASP then calculated the cells in r²SCAN+rVV10 at one k-point, without spin. A cell counts as relaxed if no force is over 0.15 eV/Å. A learned potential proposes how the ions follow a strain or a field, and directions in which it slides are pinned. That can leave one cell's modulus a fifth too high. The moduli are Voigt's averages, an upper bound. Neighbours are counted within 1.32 times the cation's usual distance to its three nearest anions, and their means are over the cations. The mean bond length averages each kind of bond's median. The formation energy is from the elements' crystals and molecules, whose runs had their own cutoff and k-meshes, with no correction. The electrons' responses are plain r²SCAN's. The spectrum is of independent electrons on a finer mesh, with the empty bands raised by HSE06's shift. Tauc's line is fitted where α is 30,000 to 200,000 per cm, and no gap is given where it ends well below the cells' lowest transitions. The index is at 633 nm, from ε∞ in a finite field, with that spectrum's dispersion.", "check_against_measurements": {"summary": "Against measurements on dense films and bulk glasses of oxides and oxynitrides, this method's mean error, and its root-mean-square error in a change, were: density 1% low and 5% (45 cases); Young's modulus 18% low and 21% (29 cases); index 1% high and 3% (34 cases); dielectric constant κ 3% low and 37% (76 cases); Tauc gap 13% low and 23% (31 cases, and 1 with no value). Over amorphous materials of all sorts, they were 1% high and 2% for 50 bond lengths, and 1% high and 13% for 53 coordination numbers. No formation energy or thermal conductivity was compared.", "properties": {"density": {"bar": "met", "least_change_taken_as_resolved": "12%"}, "Young's modulus": {"bar": "missed, with an error in a change of 21% (23% among films), against a bar of 11% and 64% for predicting no change", "least_change_taken_as_resolved": "26%"}, "refractive index": {"bar": "missed, with an error in a change of 4.1% among films, against a bar of 3.5% and 19% for predicting no change", "least_change_taken_as_resolved": "7%"}, "dielectric constant κ": {"bar": "missed, with an error in a change of 37% (45% among films), against a bar of 15% and 90% for predicting no change", "least_change_taken_as_resolved": "57%"}, "Tauc gap": {"bar": "missed, with an error in a change of 23%, against a bar of 9% and 39% for predicting no change", "least_change_taken_as_resolved": "26%"}, "mean bond length": {"bar": "missed, with an error in a change of 2.7% among films, against a bar of 2% and 22% for predicting no change", "least_change_taken_as_resolved": "4%"}, "mean coordination number": {"bar": "missed, with an error in a change of 13% (15% among films), against a bar of 10% and 69% for predicting no change", "least_change_taken_as_resolved": "17%"}}}, "atoms_in_the_cell": {"Al": 7, "Hf": 31, "N": 25, "O": 35}, "density_g_per_cm3": 8.871, "youngs_modulus_gpa": 134.567, "mean_coordination": 5.553, "mean_bond_length_angstrom": 2.09, "formation_energy_ev_per_atom": -2.744, "static_dielectric_constant": 23.041, "refractive_index": 2.317, "tauc_gap_ev": 3.639, "bulk_modulus_gpa": 127.661, "shear_modulus_gpa": 50.806, "electronic_dielectric_constant": 5.088, "hse06_gap_between_levels_at_gamma_ev": 3.444, "failures": [], "structure_from_the_learned_potential": {"cubic_cell_side_angstrom": 10.742, "positions_angstrom": {"Al": [[3.132, 1.856, 0.363], [8.818, 2.725, 1.623], [2.134, 2.92, 7.935], [2.779, 0.455, 3.064], [2.659, 8.17, 1.737], [2.403, 8.397, 4.779], [6.84, 2.608, 5.01]], "Hf": [[10.367, 8.515, 2.921], [3.583, 3.142, 5.131], [9.813, 7.952, 5.941], [3.089, 10.513, 8.07], [7.322, 4.639, 6.973], [4.528, 6.164, 4.47], [0.278, 0.124, 0.818], [5.263, 2.259, 8.341], [7.939, 10.522, 3.005], [6.845, 10.366, 8.239], [8.396, 7.7, 9.525], [1.253, 3.256, 2.578], [3.742, 5.806, 7.486], [0.289, 5.035, 8.257], [5.483, 7.89, 2.274], [8.844, 0.05, 5.829], [6.517, 7.544, 6.691], [9.623, 5.447, 1.046], [5.706, 10.403, 0.315], [0.968, 7.924, 10.144], [8.482, 2.247, 9.18], [4.204, 7.789, 9.978], [5.606, 2.64, 2.151], [10.181, 10.114, 8.497], [1.186, 0.355, 5.548], [10.077, 3.358, 5.606], [1.258, 5.61, 5.083], [2.473, 4.923, 10.63], [8.046, 5.702, 3.736], [4.9, 10.143, 5.459], [6.314, 5.24, 10.233]], "N": [[6.6, 1.178, 9.643], [8.565, 0.663, 7.781], [8.903, 9.208, 4.429], [6.577, 9.544, 1.954], [5.499, 5.579, 6.307], [10.199, 1.429, 5.184], [2.009, 1.044, 1.51], [1.499, 9.599, 9.119], [5.009, 0.592, 7.238], [0.159, 4.267, 3.992], [2.636, 6.992, 0.294], [9.601, 10.331, 2.038], [3.538, 7.737, 3.284], [5.307, 3.013, 4.098], [0.699, 7.6, 4.529], [3.002, 9.693, 6.132], [10.709, 9.809, 6.51], [1.233, 4.004, 6.62], [1.42, 3.727, 9.398], [9.347, 6.812, 2.48], [6.173, 6.228, 3.242], [8.103, 3.97, 5.121], [1.016, 8.833, 1.319], [8.687, 8.574, 7.713], [2.986, 4.72, 4.162]], "O": [[9.833, 8.961, 10.18], [7.951, 6.16, 0.117], [9.252, 3.764, 7.779], [4.741, 7.526, 8.012], [2.928, 6.8, 5.89], [2.281, 1.898, 4.151], [0.868, 4.826, 1.26], [3.766, 3.532, 7.296], [4.321, 5.323, 9.5], [8.477, 4.292, 2.321], [10.262, 6.355, 9.831], [4.681, 1.247, 1.057], [1.688, 10.009, 3.851], [7.223, 6.303, 8.361], [3.441, 1.744, 9.339], [10.439, 2.2, 1.926], [4.389, 0.197, 3.717], [3.18, 3.476, 1.151], [6.729, 9.597, 6.37], [4.111, 9.079, 0.991], [6.94, 9.083, 9.855], [6.418, 2.81, 6.713], [4.529, 9.786, 9.4], [8.934, 3.432, 0.006], [1.95, 6.343, 8.616], [5.933, 4.074, 0.955], [7.422, 1.728, 2.075], [7.297, 0.924, 4.7], [10.51, 6.146, 6.607], [8.048, 6.657, 5.663], [1.912, 1.297, 7.244], [10.063, 0.981, 9.898], [5.559, 6.996, 0.42], [6.767, 3.757, 8.893], [5.301, 8.115, 5.136]]}}, "structure_relaxed_by_dft": {"cubic_cell_side_angstrom": 10.748, "positions_angstrom": {"Al": [[3.143, 1.855, 0.358], [8.813, 2.727, 1.622], [2.159, 2.925, 7.95], [2.752, 0.456, 3.065], [2.672, 8.169, 1.731], [2.421, 8.375, 4.785], [6.824, 2.608, 5.003]], "Hf": [[10.4, 8.523, 2.92], [3.583, 3.112, 5.156], [9.83, 7.955, 5.936], [3.09, 10.517, 8.061], [7.318, 4.643, 6.977], [4.541, 6.126, 4.469], [0.274, 0.134, 0.805], [5.258, 2.267, 8.336], [7.945, 10.527, 3.007], [6.805, 10.361, 8.258], [8.397, 7.701, 9.538], [1.245, 3.224, 2.594], [3.752, 5.83, 7.506], [0.3, 5.062, 8.252], [5.493, 7.9, 2.302], [8.81, 0.04, 5.849], [6.541, 7.56, 6.689], [9.648, 5.436, 1.042], [5.712, 10.414, 0.324], [0.981, 7.934, 10.12], [8.468, 2.261, 9.186], [4.242, 7.792, 9.992], [5.593, 2.653, 2.13], [10.161, 10.148, 8.516], [1.172, 0.336, 5.548], [10.068, 3.345, 5.637], [1.253, 5.594, 5.084], [2.495, 4.933, 10.688], [8.071, 5.694, 3.746], [4.901, 10.136, 5.446], [6.342, 5.261, 10.225]], "N": [[6.587, 1.193, 9.646], [8.535, 0.674, 7.795], [8.881, 9.187, 4.439], [6.587, 9.557, 1.948], [5.495, 5.59, 6.32], [10.189, 1.416, 5.205], [2.014, 1.045, 1.504], [1.477, 9.658, 9.135], [4.987, 0.603, 7.221], [0.156, 4.23, 4.006], [2.65, 7.009, 0.285], [9.61, 10.308, 2.037], [3.539, 7.722, 3.288], [5.293, 3.021, 4.091], [0.7, 7.611, 4.563], [2.998, 9.679, 6.138], [10.687, 9.818, 6.532], [1.241, 4.009, 6.629], [1.466, 3.783, 9.4], [9.395, 6.795, 2.499], [6.195, 6.216, 3.238], [8.104, 3.959, 5.121], [1.022, 8.835, 1.31], [8.63, 8.59, 7.707], [2.983, 4.692, 4.18]], "O": [[9.849, 8.963, 10.171], [7.978, 6.173, 0.126], [9.26, 3.779, 7.791], [4.778, 7.554, 8.012], [2.938, 6.78, 5.878], [2.268, 1.892, 4.149], [0.892, 4.811, 1.287], [3.774, 3.564, 7.308], [4.329, 5.375, 9.522], [8.515, 4.294, 2.335], [10.282, 6.362, 9.837], [4.683, 1.248, 1.039], [1.668, 10.006, 3.85], [7.228, 6.305, 8.377], [3.42, 1.773, 9.33], [10.435, 2.174, 1.902], [4.358, 0.18, 3.714], [3.228, 3.47, 1.163], [6.721, 9.623, 6.369], [4.138, 9.068, 0.997], [6.934, 9.079, 9.869], [6.4, 2.823, 6.701], [4.541, 9.808, 9.403], [8.935, 3.453, 0.009], [1.936, 6.42, 8.595], [5.982, 4.075, 0.935], [7.414, 1.731, 2.07], [7.297, 0.925, 4.703], [10.479, 6.116, 6.585], [8.041, 6.64, 5.672], [1.952, 1.316, 7.2], [10.046, 1.001, 9.904], [5.584, 6.995, 0.44], [6.768, 3.757, 8.885], [5.324, 8.11, 5.117]]}}, "run_times": ["melt and quench on the learned potential PET-MAD-S 1.6 (with VASP's single points, to correct its pressure), 6 runs (98 to 101 atoms): 7,174 to 9,548 s each on 4 vCPUs (AMD EPYC).", "r²SCAN+rVV10 relaxation in VASP, 6 runs (98 to 101 atoms): 460 to 732 s each on 16 vCPUs (AMD EPYC, Intel Xeon).", "r²SCAN response to a field in VASP, 4 runs (98 to 101 atoms): 688 to 2,565 s each on 16 vCPUs (AMD EPYC, Intel Xeon).", "r²SCAN+rVV10 force constants in VASP, 4 runs (98 to 101 atoms): 487 to 987 s each on 16 vCPUs (AMD EPYC, Intel Xeon).", "r²SCAN+rVV10 elastic constants in VASP, 6 runs (98 to 101 atoms): 671 to 1,650 s each on 16 vCPUs (AMD EPYC, Intel Xeon).", "HSE06 levels in VASP, 4 runs (98 to 101 atoms): 124 to 354 s each on 16 vCPUs (AMD EPYC, Intel Xeon).", "r²SCAN optical spectrum in VASP, 4 runs (98 to 101 atoms): 292 to 603 s each on 16 vCPUs (AMD EPYC, Intel Xeon)."]}